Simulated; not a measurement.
{"formula": "C12H17ClN4O", "space_group": "P-1", "property": "effective masses", "method": {"name": "r²SCAN+rVV10 without spin–orbit coupling or phonons, as the bare bands' conductivity masses, averaged over each edge's carriers at 300 K", "program": "The DFT code and BoltzTraP2 26.3.1"}, "notes": ["A carrier's mass is the harmonic mean over directions.", "The distance to the next band is the least at one k-point, among the states within 0.1 eV of the edge.", "A density-of-states mass gives the effective density of states at 300 K, and can lie under the conductivity mass where a band isn't parabolic.", "Values are capped at 50 mₑ. A heavier mass is only rough, and the interpolation's noise can make it far too light.", "Coordinates of k are in the reciprocal axes of the conventional cell.", "The remaining notes are on the crystal's structure and ground state.", "In a crystal of molecules, the gap in r²SCAN+rVV10 was typically 35 to 45% narrower than by G₀W₀ in our tests."], "values": {"electron_mass_mₑ": 26, "electron_masses_by_direction_mₑ": {"at 9° from [110]": 12, "at 13° from [1−11]": 42, "at 16° from [1−1−1]": "over 50"}, "electron_density_of_states_mass_mₑ": 14, "effective_density_of_conduction_states_at_300_K_per_cm3": 1.3e+21, "conduction_bottom_at": "zone-boundary point k = (0, 0.5, 0)", "distance_to_the_next_conduction_band_eV": 0.02, "hole_mass_mₑ": 4.6, "hole_masses_by_direction_mₑ": {"at 11° from a": 2.0, "at 12° from the normal to the ab plane": 8.0, "at 2° from the normal to the ac plane": 41}, "hole_density_of_states_mass_mₑ": 5.4, "effective_density_of_valence_states_at_300_K_per_cm3": 3.1e+20, "valence_top_at": "zone-boundary point k = (0.5, 0, 0)", "distance_to_the_next_valence_band_eV": 0.04}, "structure": {"cell": {"a": 8.337, "b": 8.534, "c": 8.738, "alpha": 83.89, "beta": 84.55, "gamma": 91.01}, "sites": [["C", "2i", 0.0279, 0.2511, 0.0953], ["C", "2i", 0.085, 0.6321, 0.2927], ["C", "2i", 0.0809, 0.8111, 0.2872], ["C", "2i", 0.0962, 0.9838, 0.8057], ["C", "2i", 0.1487, 0.8669, 0.4295], ["C", "2i", 0.2156, 0.212, 0.6363], ["C", "2i", 0.2587, 0.5793, 0.2993], ["C", "2i", 0.2427, 0.7506, 0.855], ["C", "2i", 0.2513, 0.9164, 0.829], ["C", "2i", 0.3215, 0.8135, 0.4375], ["C", "2i", 0.3324, 0.6353, 0.4379], ["C", "2i", 0.3942, 1.0005, 0.8571], ["H", "2i", 0.0112, 0.5769, 0.3953], ["H", "2i", 0.0342, 0.5926, 0.1925], ["H", "2i", 0.0733, 0.8179, 0.5342], ["H", "2i", 0.157, 0.8628, 0.1849], ["H", "2i", 0.1474, 0.4447, 0.9819], ["H", "2i", 0.1436, 0.9952, 0.4226], ["H", "2i", 0.1723, 0.2639, 0.5288], ["H", "2i", 0.2558, 0.269, -0.0067], ["H", "2i", 0.2619, 0.4509, 0.3026], ["H", "2i", 0.269, 0.5772, 0.5455], ["H", "2i", 0.2673, 0.305, 0.6947], ["H", "2i", 0.3102, 0.1307, 0.6076], ["H", "2i", 0.3313, 0.6276, 0.1929], ["H", "2i", 0.3708, 0.8522, 0.5393], ["H", "2i", 0.3952, 0.8699, 0.3358], ["H", "2i", 0.4583, 0.6014, 0.4368], ["H", "2i", 0.5029, 0.9293, 0.8595], ["O", "2i", 0.4017, 0.1388, 0.8858], ["N", "2i", 0.0399, 0.0997, 0.1463], ["N", "2i", 0.0819, 0.1281, 0.7307], ["N", "2i", 0.1106, 0.6648, 0.8888], ["N", "2i", 0.1594, 0.3317, 0.0296], ["Cl", "2i", 0.4193, 0.6434, 0.8457]], "relaxed_in": "r²SCAN+rVV10", "starting_structure": "a measured one from the Crystallography Open Database"}, "ground_state": {"method": "r²SCAN+rVV10", "program": "dft", "energy_above_hull_meV_per_atom": 189, "magnetic_order": "none"}, "notes_on_the_results": {"notes": ["Electrons, whose edge lies at the zone-boundary point k = (0, 0.5, 0): 11.9 mₑ at 9° from [110], 42.5 at 13° from [1−11] and 150 at 16° from [1−1−1], with a harmonic mean of 26.2. Their density-of-states mass, with all bands and valleys, is 13.7 mₑ. At the edge's own wavevector, the next band lies 0.14 eV higher. Among the states within 0.1 eV of the edge, that vertical distance falls to about 0.02 eV."], "on_the_method": {"known_error": "We have no test on crystals of molecules or on bands as narrow as its electrons' and holes', whose masses depend strongly on the functional, and whose real carriers often hop as small polarons."}}, "run_times": {"this_property": ["r²SCAN+rVV10 single point with band energies, 4 runs (70 atoms, 16 k-points): from 12 s (bands at 46 k-points) to 48 s (bands at 295 k-points) on 16 vCPUs, summing to 2.3 min.", "BoltzTraP2, band interpolation and Boltzmann transport (70 atoms, 7 bands, 301 irreducible k-points): 3 s on 4 vCPUs (AMD EPYC).", "Together these used 36 vCPU-minutes."]}}